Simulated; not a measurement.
{"formula": "NbNi4Pt", "space_group": "F-43m", "property": "relaxed structure and formation energy", "method": {"name": "r²SCAN", "program": "dft", "known_error": "On magnetic metals in our tests, it missed measured formation enthalpies by 0.08 eV per atom and volumes by 2% on average. Its competing phases and elements may have used any of our builds. Put on one zero, their energies agreed within 0.13 meV per atom in nine of ten, but about one magnetic run in fifty ended in another state."}, "notes": ["A learned potential took the relaxation's first steps, and DFT finished it. No distortion of lower symmetry was looked for, except any that an order of spins or orbitals brings, so the crystal may be unstable against one.", "The values with spin–orbit coupling rest on a further run, with no atom moved and the spins started along c. All the others leave it out.", "The hull is built from a list of measured and predicted phases of these elements, in the same method. Most of those were relaxed by a learned potential and then loosely by DFT, which in a few left the potential's cell as it was.", "In our tests the cohesive energies of 22 transition metals missed by 0.4 eV per atom on average, and a compound carries its elements' errors in proportion.", "The states at the Fermi level are averaged over about 0.1 eV.", "The formation energy is relative to bcc Nb, ferromagnetic fcc Ni and fcc Pt.", "Our list of phases has no other structure of this formula, so none was compared."], "caution": "Some of these results are doubtful; see the notes after them.", "values": {"formation_energy_eV_per_atom": -0.363, "energy_above_hull_meV_per_atom": 0, "cohesive_energy_eV_per_atom": 5.48, "band_gap_eV": 0.0, "states_at_fermi_level_per_eV_per_atom": 0.51, "unenhanced_sommerfeld_coefficient_mJ_per_K2_per_mol_of_atoms": 1.21, "density_g_per_cm3": 11.9, "volume_Å3_per_atom": 12.16, "magnetic_order": "ferromagnetic", "kind_of_order_is_decided_in_this_method": true, "net_moment_μB_per_formula_unit": 0.97, "formation_energy_with_spin_orbit_eV_per_atom": -0.358, "band_gap_with_spin_orbit_eV": 0.0, "states_at_fermi_level_with_spin_orbit_per_eV_per_atom": 0.58, "dimensions_of_bonding": 3, "is_polar": false, "nearest_neighbours_Å": {"Ni–Ni": 2.34, "Nb–Ni": 2.75, "Ni–Pt": 2.75}, "neighbours": {"Nb": "12 Ni at 2.75 Å and 4 Pt at 2.87 Å", "Ni": "6 Ni (3 at 2.34 and 3 at 2.35 Å), 3 Pt at 2.75 Å and 3 Nb at 2.75 Å [icosahedron]", "Pt": "12 Ni at 2.75 Å and 4 Nb at 2.87 Å"}, "lowest_mixture_of_other_formulas": [{"formula": "NbNi2Pt", "space_group": "I-4m2", "share_of_atoms": 0.667, "formation_energy_eV_per_atom": -0.471, "structure_is_from": "our own calculations"}, {"formula": "Ni", "share_of_atoms": 0.333}], "energy_above_that_mixture_meV_per_atom": -48}, "structure": {"cell": {"a": 6.633}, "sites": [["Nb", "4a", 0, 0, 0], ["Ni", "16e", 0.6248, 0.6248, 0.6248], ["Pt", "4c", 0.25, 0.25, 0.25]], "relaxed_in": "r²SCAN", "before_relaxation": {"source": "a calculated one from the Alexandria database", "space_group": "F-43m", "cell": {"a": 6.7}, "sites": [["Nb", "4a", 0, 0, 0], ["Ni", "16e", 0.6249, 0.6249, 0.6249], ["Pt", "4c", 0.25, 0.25, 0.25]]}}, "notes_on_the_results": {"notes": ["The relaxed crystal is itself among the listed phases, one from Alexandria.", "DFT often gives a metal weak moments that the real one lacks, so this one's may not be real."]}, "run_times": {"relaxation_and_ground_state": ["The learned potential PET-OMat, first guess at the structure, which DFT may not use (6 atoms): 9 s on 4 vCPUs (AMD EPYC).", "r²SCAN single point, 7 runs (6 atoms): from 7 s (5×5×5 k-mesh, spin-polarised) to 19 s (11×11×11 k-mesh, spin-polarised) on 4 vCPUs (AMD EPYC), summing to 97 s.", "r²SCAN single point, 2 runs (12 atoms, spin-polarised): 15 s (432 k-points, light settings) and 22 s (864 k-points) on 16 vCPUs (AMD EPYC).", "r²SCAN relaxation (6 atoms, 8×8×8 k-mesh, spin-polarised, 5 steps): 17 s on 4 vCPUs (AMD EPYC).", "r²SCAN relaxation (12 atoms, 864 k-points, spin-polarised, 5 steps): 29 s on 16 vCPUs (AMD EPYC).", "r²SCAN single point, 3 runs (spin-polarised, light settings): from 3.1 min (6 atoms, 9×9×9 k-mesh) to 5.5 min (12 atoms, 432 k-points) on 4 vCPUs (AMD EPYC), summing to 14 min.", "r²SCAN single point (12 atoms, 432 k-points, spin-polarised, light settings): 2.4 min on 16 vCPUs (AMD EPYC).", "r²SCAN single point with band energies (6 atoms, 12×12×12 k-mesh, bands at 108 k-points, spin-polarised): 27 s on 4 vCPUs (AMD EPYC).", "r²SCAN single point with density of states (6 atoms, 6×6×6 k-mesh, 12×12×12 k-mesh for the density of states, spin-polarised): 15 s on 4 vCPUs (AMD EPYC).", "r²SCAN+SOC single point with density of states (6 atoms, 6×6×6 k-mesh, 12×12×12 k-mesh for the density of states): 22 s on 16 vCPUs (AMD EPYC).", "Together these used 2.1 vCPU-hours."]}}